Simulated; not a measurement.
{"film": "amorphous Zn₂SiO₄", "guest": "Zn", "method": "Plane-wave PAW DFT in our DFT code, at Γ, in fixed periodic cells with one added atom of the guest. Many starts were proposed by a learned potential, and r²SCAN found every structure here, with a cutoff of 330 eV, coarse grids and a held total spin. Energies are single points at those structures, with a free spin and the program's search for lower electronic states, in r²SCAN, r²SCAN+rVV10 and PBEsol at 570 eV, and in HSE06 and DD-PBE0 at 510 eV. (The cutoffs are smooth, and the program's warnings quote their upper ends, 10% higher.) Another method may prefer another site, spin or path than r²SCAN's. DD-PBE0 is PBE0 with 1/ε∞ of exact exchange, here 0.32. A full shell with a wide gap was tested for a magnetic state only in r²SCAN. There is no spin–orbit coupling, and no thermal or zero-point term. A cell's highest filled and lowest empty Kohn–Sham levels are given where they lie at the guest, shifted for its images, which can put them outside the gap.", "cells": "The film is modelled by 5 periodic cells, with no surface, which were chosen from 8 for a low energy and a wide gap. They were quenched from the melt, with springs to keep hot anions from pairing: 5 by the learned potential NEP89, under 1 GPa, at a median of about 8 K/ps. The learned potential PET-MAD-S 1.6 then annealed each briefly and kept whichever of 320 or more local disturbances lowered it, and r²SCAN+rVV10 relaxed it to zero stress. This record uses 2 of them.", "check_against_measurements": "We found no measured energy of solution or charge level to check these against. Ten ions' bonds in silica, two silicate glasses and As₂Se₃ were a mean of 3.7% from those in X-ray absorption, and mostly too long, which missed our mark of 3%. The measured ions have compensating charges nearby, which these lack, and six are in a glass of another composition.", "known_errors": "Cells scatter by a median 0.14 eV, and in 10 trials another seed's first search moved the stablest energy by a mean of 0.15 eV (each about 6% of a typical one), and at worst by 0.65 eV. In cells four times as large, 9 energies at charge +1 moved by a mean of 0.02 eV (about 1%), 16 at +2 by 0.10 eV (2%), and 10 at higher charges by 0.25 eV (5%), and at worst by 0.53 eV. About a tenth of charged sites have a potential that is centred away from the guest, and can be further off. VASP's r²SCAN, at the same structures, differed from 21 energies of solution by a mean of 0.04 eV (1.5%). A search twice as hard found a site over 0.1 eV lower for 16 of 81 charges, and ended that much higher for 3. Real films have rarer and deeper sites, and other defects, than a few small cells do, and their density may differ.", "film_alone": {"atoms_in_a_cell": {"O": 64, "Si": 16, "Zn": 32}, "density_g_per_cm3": 4.56, "r²SCAN_permittivity_at_Γ_as_a_median_of_three_cells": {"static": 9.92, "optical": 3.15}, "gap_at_Γ_eV": {"r²SCAN": 2.85, "r²SCAN+rVV10": 2.79, "PBEsol": 2.27, "HSE06": 4.15, "DD-PBE0": 5.62}}, "definitions": "An energy of solution is that of moving one atom from its own crystal (hcp Zn, relaxed in each semilocal method on a dense mesh), or from the vacuum, to the lowest site found in a cell. Any electrons go to or from the middle of that method's gap. A real contact sets another Fermi level, and each eV higher adds the charge × 1 eV, so a negative energy needn't mean that the metal dissolves. A charge is the whole cell's, and needn't be the guest's oxidation state. Its images are corrected by Kumagai and Oba's scheme. Charges from 0 to +2 were tried. A learned potential relaxed over 100 starts in a cell, in its voids and its bonds, and at each charge r²SCAN relaxed the lowest few and some others. In cell 1 r²SCAN also started from low sites found there for Cu, Ag and Ru. In cell 2 r²SCAN also started from low sites found there for Ir, Pt and Co. The guest replaces no atom, so a slow reaction with the film could end lower. A charge has values only if r²SCAN leaves no loose electron, hole or spin in the film in at least half of the cells, though the film's own bonds may take up or give a pair of electrons. A level under 0 or over the gap lies in a band. Two of the film's atoms count as bonded up to 0.33 Å over their covalent radii's sum, unless both are Si, Ge, B or P and they share two or more N, O or C neighbours. A bond is listed as broken or made only if their distance also changes by over 0.5 Å, and a metal's contacts with metals, Si or Ge aren't listed.", "methods_agree_on": {"the_sign_from_its_crystal": true, "the_sign_from_the_free_atom": true}, "doubts": ["Some of these results are doubtful; see the notes after them."], "notes_on_the_results": {"doubts": ["At charge 0 in cell 2, in r²SCAN, r²SCAN+rVV10, PBEsol, HSE06 and DD-PBE0, an electron lies in the film, away from the guest.", "At charge 0 in cell 2, the program questions the state or energy in HSE06 and DD-PBE0 (gap_may_close).", "At charge 0, the cells' sites rank quite differently in DD-PBE0 than in r²SCAN, so the mean there is probably too high, and its levels unsure."]}, "run_times": ["the guest's starting places, by geometry alone, 2 runs: 12 to 13 s each on 4 vCPUs (Intel Xeon).", "relaxations with a learned potential, and not DFT, 12 runs (113 atoms): 7 to 21 s each on one shared H100.", "relaxations at each charge, in r²SCAN at the searches' cutoff, in our DFT code, 2 runs (113 atoms): 761 to 912 s each on 8 vCPUs (AMD EPYC 9755).", "relaxations at each charge, in r²SCAN at the searches' cutoff, in our DFT code, 4 runs (113 atoms): 138 to 234 s each on 4 vCPUs (AMD EPYC 9755).", "single points in r²SCAN, then r²SCAN+rVV10, then PBEsol, with the search for lower states, in our DFT code, 6 runs (112 to 113 atoms): 65 to 108 s each on 8 vCPUs (AMD EPYC, AMD EPYC 9755).", "single points in HSE06, then DD-PBE0, with the search for lower states, in our DFT code, 2 runs (112 atoms): 13 to 15 s each on one H200.", "relaxations of the film with the guest taken out, in r²SCAN at the searches' cutoff, in our DFT code, 4 runs (112 atoms): 249 to 787 s each on 4 vCPUs (AMD EPYC 9755).", "single points in r²SCAN, with the search for lower states, in our DFT code, 4 runs (112 atoms): 96 to 174 s each on 8 vCPUs (AMD EPYC 9755).", "single points in HSE06, then DD-PBE0, with the search for lower states, in our DFT code, 3 runs (113 atoms): 14 to 20 s each on one H100.", "single points in HSE06, then DD-PBE0, with the search for lower states, in our DFT code (113 atoms): 337 s on 16 vCPUs (Intel Xeon Platinum 8259CL).", "the free atom in r²SCAN, in our DFT code (1 atoms): 19 s on 8 vCPUs (AMD EPYC).", "the free atom in r²SCAN+rVV10, in our DFT code (1 atoms): 18 s on 8 vCPUs (AMD EPYC).", "the free atom in PBEsol, in our DFT code (1 atoms): 8 s on 8 vCPUs (AMD EPYC).", "the free atom in HSE06, in our DFT code (1 atoms): 29 s on 8 vCPUs (AMD EPYC).", "the free atom in DD-PBE0, in our DFT code (1 atoms): 52 s on 8 vCPUs (Intel Xeon).", "the guest's own crystal, relaxed in r²SCAN, in our DFT code (2 atoms): 11 s on 8 vCPUs (AMD EPYC).", "the guest's own crystal, relaxed in r²SCAN+rVV10, in our DFT code (2 atoms): 12 s on 8 vCPUs (AMD EPYC).", "the guest's own crystal, relaxed in PBEsol, in our DFT code (2 atoms): 8 s on 8 vCPUs (AMD EPYC)."]}